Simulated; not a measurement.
{"formula": "Ca3EuMn2O8", "space_group": "P4mm", "property": "electric field gradients and quadrupole couplings", "method": {"name": "r²SCAN+U (U = 1.7 eV on Mn)", "program": "dft", "known_error": "In our tests on 74 crystals, none a known magnet or with a U, 83 quadrupole couplings lay typically 10% from the measured ones, but small ones can be far off, and in four salts with nearly degenerate d orbitals Fe's Mössbauer splittings were mostly 1.6 to 3 times too large."}, "notes": ["The gradients are for atoms at rest. Vzz is the tensor's principal value of largest size. A coupling is the size of eQVzz/h, for the isotope's tabulated quadrupole moment Q (Stone, IAEA, INDC(NDS)-0833, 2021). A site's number counts its element's sites in the structure's order.", "Spin–orbit coupling is left out, which can move the gradients at and beside Eu. In our tests it moved some heavy elements' by next to nothing, and Bi's in Bi₂Se₃ by over half.", "The gradients are those of the magnetic state, whose order, uneven filling of the orbitals or slight distortion can give a site a gradient or an asymmetry that the structure's symmetry forbids. Where it makes a site's atoms differ, the largest is given. An NQR line leaves out the hyperfine field of that order, which would split it.", "The remaining notes are on the crystal's structure and ground state.", "r²SCAN puts Eu's filled 4f levels too high, which narrows the gap of a compound of divalent Eu or closes it, and its volume can be 5% too small. It also binds trivalent Eu too weakly, by about 0.6 eV for each Eu atom beyond its usual error, in our test against measurement.", "r²SCAN+U can choose the wrong magnetic order, or give one to a crystal that really has none."], "caution": "Some of these results are doubtful; see the notes after them.", "values": {"sites": {"Ca1": {"Vzz_1e21_V_per_m2": -2.19, "asymmetry": 0.0, "isotope": "43Ca", "quadrupole_coupling_size_MHz": 2.16, "highest_NQR_line_MHz": 0.464}, "Ca2": {"Vzz_1e21_V_per_m2": -2.49, "asymmetry": 0.02, "isotope": "43Ca", "quadrupole_coupling_size_MHz": 2.45, "highest_NQR_line_MHz": 0.526}, "Ca3": {"Vzz_1e21_V_per_m2": -2.97, "asymmetry": 0.02, "isotope": "43Ca", "quadrupole_coupling_size_MHz": 2.93, "highest_NQR_line_MHz": 0.628}, "Eu": {"Vzz_1e21_V_per_m2": null}, "Mn1": {"Vzz_1e21_V_per_m2": 2.86, "asymmetry": 0.06, "Vzz_axis": "along c (towards a neighbouring O)", "isotope": "55Mn", "quadrupole_coupling_size_MHz": 22.8, "highest_NQR_line_MHz": 6.84}, "Mn2": {"Vzz_1e21_V_per_m2": 1.23, "asymmetry": 0.22, "Vzz_axis": "along c (towards a neighbouring O)", "isotope": "55Mn", "quadrupole_coupling_size_MHz": 9.81, "highest_NQR_line_MHz": 2.92}, "O1": {"Vzz_1e21_V_per_m2": 5.46, "asymmetry": 0.02, "isotope": "17O", "quadrupole_coupling_size_MHz": 3.38, "highest_NQR_line_MHz": 1.01}, "O2": {"Vzz_1e21_V_per_m2": 3.22, "asymmetry": 0.05, "isotope": "17O", "quadrupole_coupling_size_MHz": 1.99, "highest_NQR_line_MHz": 0.597}, "O3": {"Vzz_1e21_V_per_m2": 5.23, "asymmetry": 0.01, "isotope": "17O", "quadrupole_coupling_size_MHz": 3.24, "highest_NQR_line_MHz": 0.971}, "O4": {"Vzz_1e21_V_per_m2": 3.76, "asymmetry": 0.16, "isotope": "17O", "quadrupole_coupling_size_MHz": 2.33, "highest_NQR_line_MHz": 0.695}, "O5": {"Vzz_1e21_V_per_m2": 9.87, "asymmetry": 0.14, "isotope": "17O", "quadrupole_coupling_size_MHz": 6.11, "highest_NQR_line_MHz": 1.83}, "O6": {"Vzz_1e21_V_per_m2": 8.7, "asymmetry": 0.08, "isotope": "17O", "quadrupole_coupling_size_MHz": 5.39, "highest_NQR_line_MHz": 1.61}}}, "structure": {"cell": {"a": 3.764, "c": 11.802}, "sites": [["Ca", "1a", 0, 0, 0], ["Ca", "1a", 0, 0, 0.2801], ["Ca", "1b", 0.5, 0.5, 0.49], ["Eu", "1b", 0.5, 0.5, 0.7822], ["Mn", "1a", 0, 0, 0.6322], ["Mn", "1b", 0.5, 0.5, 0.14], ["O", "1a", 0, 0, 0.4723], ["O", "1a", 0, 0, 0.803], ["O", "1b", 0.5, 0.5, 0.301], ["O", "1b", 0.5, 0.5, 0.9739], ["O", "2c", 0.5, 0, 0.1376], ["O", "2c", 0.5, 0, 0.638]], "relaxed_in": "r²SCAN+U (U = 1.7 eV on Mn)", "starting_structure": "a calculated one, made by putting other elements into a structure from the Materials Project or the Crystallography Open Database and relaxing it with the learned potential PET-OMat"}, "ground_state": {"method": "r²SCAN+U", "program": "dft", "energy_above_hull_meV_per_atom": 15, "magnetic_order": "ferrimagnetic", "kind_of_order_is_decided_in_this_method": false}, "notes_on_the_results": {"notes": ["In 10²¹ V/m², Vzz comes out as −14.8 (asymmetry 0.11) at Eu. That isn't given as a value, since the f shell isn't half full, and this calculation can't be relied on for which of its orbitals are filled.", "At Mn1, a coarser mesh of k-points changes the gradient by 10%.", "At Mn2, a coarser mesh of k-points changes the gradient by 14%.", "By Löwdin's projections, Mn1's d orbitals hold 5.03 electrons, and dxy + dx²−y² − (dxz + dyz)/2 − dz² is +0.08, with z along the axis of Vzz; Mn2's d orbitals hold 5.01 electrons, and dxy + dx²−y² − (dxz + dyz)/2 − dz² is +0.04, with z along the axis of Vzz. These counts move charge from anions to cations, so they compare only between sites with like neighbours, and to about 0.03 electron. A positive imbalance makes Vzz more positive, but uneven p orbitals, which aren't counted, often outweigh it.", "At Ca1, Ca2, Ca3, O1, O2, O3, O4, O5 and O6, a coarser mesh of k-points may change the gradient by up to a quarter, or by 0.04 × 10²¹ V/m² where it is small.", "The remaining notes are on the crystal's structure and ground state.", "Its Eu has a moment of about 6 μB, which marks it as trivalent, or nearly so. The real trivalent ion has no moment in its ground state, since its orbital moment, which is left out here, cancels its spin. r²SCAN+U also puts its one empty majority-spin 4f level at or just above the Fermi level, which closes any real gap or makes it far too narrow.", "The magnetic order is undecided, since the lowest states are too close to rank with confidence.", "The electrons with a U may settle in several states, and this is the lowest that a search found in this cell.", "The crystal comes out as a metal with its U, which suits insulators: a U favours moments, and an order of charges or orbitals that would open a gap can be missed."]}, "run_times": {"this_property": ["r²SCAN+U single point with electric field gradients, 2 runs (14 atoms, spin-polarised): 3.1 min (1,144 k-points) and 3.2 min (540 k-points) on 16 vCPUs (Intel Xeon).", "r²SCAN+U single point (14 atoms, 784 k-points, spin-polarised): 3.3 min on 16 vCPUs (Intel Xeon).", "Together these used 2.6 vCPU-hours."]}}